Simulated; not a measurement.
{"formula": "In2TeSe", "space_group": "P4mm", "property": "band gap", "method": {"name": "HSE06, without phonons or spin–orbit coupling, but for the values that name the coupling", "program": "dft", "known_error": "In our tests HSE06 closed several narrow gaps, of up to 0.3 eV, and an optical one of 0.75 eV. A zero can also be false where the real crystal has a lower symmetry."}, "notes": ["The calculation keeps the crystal's symmetry, so it could miss a gap that needs orbitals or charges to order, or atoms to pair."], "structure": {"cell": {"a": 4.235, "c": 6.14}, "sites": [["In", "1a", 0, 0, 0], ["In", "1b", 0.5, 0.5, 0.4589], ["Te", "1a", 0, 0, 0.5057], ["Se", "1b", 0.5, 0.5, 0.0042]], "relaxed_in": "r²SCAN+rVV10", "starting_structure": "a calculated one from the Alexandria database"}, "values": {"band_gap_eV": 0.0, "band_gap_with_spin_orbit_eV": 0.0}, "ground_state": {"method": "r²SCAN+rVV10", "program": "dft", "energy_above_hull_meV_per_atom": 95, "band_gap_eV": 0.0, "band_gap_with_spin_orbit_eV": 0.0, "magnetic_order": "none"}, "notes_on_the_results": {"notes": ["When HSE06 is made self-consistent with spin–orbit coupling, there is still no gap."]}, "run_times": {"this_property": ["HSE06 single point with band energies (4 atoms, 245 k-points, bands at 7 k-points): 27 s on 16 vCPUs (AMD EPYC).", "r²SCAN+SOC single point with band energies (4 atoms, 256 k-points, with a search for the band edges over many further k-points): 30 s on 16 vCPUs (AMD EPYC).", "HSE06+SOC single point with band energies (4 atoms, 245 k-points, bands at 5 k-points): 2.5 min on 16 vCPUs (AMD EPYC).", "r²SCAN single point, 2 runs (4 atoms): 5 s (96 k-points) and 23 s (1,936 k-points) on 4 vCPUs (AMD EPYC).", "r²SCAN single point with band energies (4 atoms, 392 k-points, bands at 193 k-points): 13 s on 4 vCPUs (AMD EPYC).", "Together these used 58 vCPU-minutes."]}}